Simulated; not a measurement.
{"material": "amorphous Si₅₅Ca₃₀Mg₁₅ oxide", "family": "silicate glasses and oxynitrides", "design": {"base": "Si", "second": "Mg", "second_percent": 15, "third": "Ca", "third_percent": 30, "fourth": null, "fourth_percent": 0, "nitrogen": 0}, "nominal_atomic_percent": {"Ca": 11.76, "Mg": 5.88, "O": 60.78, "Si": 21.57}, "method": "One cell of this glass, which learned potentials quenched from the melt and DFT then relaxed. One cell's values scatter about the glass's. Springs kept the hot anions from pairing. So fast a quench leaves more disorder than a real glass has, and the composition may really crystallise or unmix. VASP then calculated the cells in r²SCAN+rVV10 at one k-point, without spin. A cell counts as relaxed if no force is over 0.15 eV/Å. A learned potential proposes how the ions follow a strain or a field, and directions in which it slides are pinned. That can leave one cell's modulus a fifth too high. The moduli are Voigt's averages, an upper bound. Neighbours are counted within 1.32 times the cation's usual distance to its three nearest anions, and their means are over the cations. The mean bond length averages each kind of bond's median. The formation energy is from the elements' crystals and molecules, whose runs had their own cutoff and k-meshes, with no correction. The electrons' responses are plain r²SCAN's. The spectrum is of independent electrons on a finer mesh, with the empty bands raised by HSE06's shift. Tauc's line is fitted where α is 30,000 to 200,000 per cm, and no gap is given where it ends well below the cells' lowest transitions. The index is at 633 nm, from ε∞ in a finite field, with that spectrum's dispersion.", "check_against_measurements": {"summary": "Against measurements on dense films and bulk glasses of oxides and oxynitrides, this method's mean error, and its root-mean-square error in a change, were: density 1% low and 5% (45 cases); Young's modulus 18% low and 21% (29 cases); index 1% high and 3% (34 cases); dielectric constant κ 3% low and 37% (76 cases); Tauc gap 13% low and 23% (31 cases, and 1 with no value). Over amorphous materials of all sorts, they were 1% high and 2% for 50 bond lengths, and 1% high and 13% for 53 coordination numbers. No formation energy or thermal conductivity was compared.", "properties": {"density": {"bar": "met", "least_change_taken_as_resolved": "12%"}, "Young's modulus": {"bar": "missed, with an error in a change of 21% (23% among films), against a bar of 11% and 64% for predicting no change", "least_change_taken_as_resolved": "26%"}, "refractive index": {"bar": "missed, with an error in a change of 4.1% among films, against a bar of 3.5% and 19% for predicting no change", "least_change_taken_as_resolved": "7%"}, "dielectric constant κ": {"bar": "missed, with an error in a change of 37% (45% among films), against a bar of 15% and 90% for predicting no change", "least_change_taken_as_resolved": "45%"}, "Tauc gap": {"bar": "missed, with an error in a change of 23%, against a bar of 9% and 39% for predicting no change", "least_change_taken_as_resolved": "26%"}, "mean bond length": {"bar": "missed, with an error in a change of 2.7% among films, against a bar of 2% and 22% for predicting no change", "least_change_taken_as_resolved": "4%"}, "mean coordination number": {"bar": "missed, with an error in a change of 13% (15% among films), against a bar of 10% and 69% for predicting no change", "least_change_taken_as_resolved": "17%"}}}, "atoms_in_the_cell": {"Ca": 12, "Mg": 6, "O": 62, "Si": 22}, "density_g_per_cm3": 2.831, "youngs_modulus_gpa": 81.238, "mean_coordination": 4.775, "mean_bond_length_angstrom": 1.976, "formation_energy_ev_per_atom": -3.123, "static_dielectric_constant": 8.292, "refractive_index": 1.624, "tauc_gap_ev": 6.417, "bulk_modulus_gpa": 66.458, "shear_modulus_gpa": 31.335, "electronic_dielectric_constant": 2.598, "hse06_gap_between_levels_at_gamma_ev": 5.714, "failures": [], "structure_from_the_learned_potential": {"cubic_cell_side_angstrom": 10.971, "positions_angstrom": {"Ca": [[2.146, 0.965, 4.119], [8.254, 4.919, 4.461], [2.914, 4.171, 6.414], [10.799, 6.101, 9.703], [7.668, 4.964, 10.969], [4.353, 1.455, 10.032], [3.253, 4.743, 1.877], [5.92, 3.699, 8.156], [0.589, 0.945, 7.54], [5.434, 7.27, 6.195], [10.224, 0.016, 0.286], [0.231, 8.581, 3.468]], "Mg": [[0.769, 3.814, 3.54], [6.562, 10.494, 8.486], [6.849, 9.715, 0.254], [10.371, 3.165, 10.381], [5.047, 9.742, 3.233], [2.213, 7.132, 7.86]], "O": [[8.772, 9.082, 5.763], [0.484, 1.943, 0.479], [2.767, 1.829, 6.248], [2.158, 2.587, 2.492], [3.262, 10.338, 2.937], [4.605, 0.14, 5.32], [6.389, 0.388, 10.373], [7.485, 4.055, 2.073], [8.646, 7.175, 10.734], [9.563, 1.267, 6.014], [7.177, 8.932, 9.461], [5.965, 5.484, 3.73], [4.619, 6.748, 1.749], [0.871, 10.758, 9.506], [1.205, 5.37, 2.07], [2.425, 7.977, 6.142], [3.012, 3.011, 0.153], [2.872, 8.739, 0.891], [10.152, 7.116, 1.796], [1.091, 4.808, 5.189], [10.001, 4.806, 0.553], [5.39, 9.2, 1.358], [9.376, 10.828, 3.828], [10.465, 2.638, 8.324], [8.304, 0.338, 8.195], [6.952, 1.015, 6.053], [7.999, 2.918, 7.359], [8.952, 7.491, 8.006], [2.729, 10.414, 7.098], [8.75, 1.856, 10.832], [0.89, 5.763, 7.56], [5.314, 4.382, 6.038], [8.779, 8.369, 3.313], [10.023, 4.853, 3.26], [6.832, 10.175, 4.244], [4.83, 0.849, 7.91], [2.763, 0.559, 0.711], [3.611, 4.308, 4.076], [9.058, 4.642, 9.093], [0.419, 9.407, 7.342], [1.14, 10.058, 4.954], [6.829, 1.506, 1.672], [4.66, 7.717, 10.239], [3.512, 5.418, 10.372], [8.391, 2.301, 3.818], [6.051, 5.581, 9.395], [10.272, 6.915, 5.704], [5.896, 2.887, 3.815], [0.822, 10.075, 1.862], [9.911, 9.157, 9.632], [1.272, 7.955, 9.342], [9.751, 4.522, 6.453], [6.271, 2.91, 10.337], [6.092, 9.489, 6.775], [7.246, 6.983, 1.934], [3.534, 3.432, 8.621], [0.087, 1.993, 4.05], [4.023, 6.465, 7.967], [7.616, 6.675, 5.86], [5.447, 7.965, 3.93], [1.148, 4.282, 9.845], [8.539, 9.391, 1.07]], "Si": [[2.397, 10.146, 1.591], [8.583, 8.202, 9.45], [4.63, 6.275, 9.458], [5.878, 6.862, 2.861], [10.571, 5.484, 1.886], [1.708, 9.383, 6.281], [9.383, 3.715, 7.849], [5.149, 4.204, 4.444], [8.246, 1.322, 6.991], [8.404, 9.598, 4.261], [4.351, 8.104, 0.792], [7.166, 1.724, 0.017], [0.466, 9.298, 9.005], [6.14, 10.65, 5.694], [8.861, 7.537, 6.36], [8.66, 7.856, 1.575], [9.634, 1.394, 4.365], [3.766, 0.644, 6.716], [7.159, 2.681, 2.759], [0.09, 5.523, 6.196], [2.701, 4.067, 9.845], [1.962, 2.01, 1.008]]}}, "structure_relaxed_by_dft": {"cubic_cell_side_angstrom": 10.947, "positions_angstrom": {"Ca": [[2.165, 0.976, 4.119], [8.227, 4.9, 4.443], [2.903, 4.152, 6.419], [10.786, 6.098, 9.701], [7.658, 4.95, 0.002], [4.351, 1.46, 10.012], [3.26, 4.726, 1.881], [5.92, 3.705, 8.14], [0.563, 0.929, 7.474], [5.426, 7.233, 6.168], [10.191, 0.028, 0.284], [0.234, 8.568, 3.469]], "Mg": [[0.785, 3.805, 3.54], [6.537, 10.465, 8.461], [6.832, 9.697, 0.255], [10.351, 3.163, 10.357], [5.03, 9.738, 3.224], [2.208, 7.123, 7.837]], "O": [[8.764, 9.081, 5.75], [0.477, 1.948, 0.495], [2.743, 1.813, 6.261], [2.174, 2.574, 2.493], [3.238, 10.312, 2.933], [4.586, 0.143, 5.309], [6.377, 0.393, 10.343], [7.466, 4.052, 2.075], [8.636, 7.159, 10.721], [9.542, 1.264, 5.998], [7.158, 8.908, 9.441], [5.935, 5.467, 3.723], [4.607, 6.729, 1.737], [0.864, 10.763, 9.468], [1.213, 5.342, 2.067], [2.382, 7.933, 6.09], [3.006, 3.004, 0.152], [2.844, 8.701, 0.895], [10.145, 7.102, 1.795], [1.099, 4.789, 5.192], [9.979, 4.794, 0.56], [5.368, 9.188, 1.353], [9.36, 10.809, 3.802], [10.453, 2.63, 8.291], [8.29, 0.324, 8.18], [6.931, 1.012, 6.044], [7.983, 2.911, 7.347], [8.947, 7.471, 7.986], [2.729, 10.355, 7.083], [8.736, 1.863, 10.807], [0.878, 5.758, 7.56], [5.311, 4.375, 6.035], [8.76, 8.343, 3.303], [10.009, 4.845, 3.269], [6.817, 10.159, 4.222], [4.821, 0.825, 7.906], [2.755, 0.55, 0.7], [3.586, 4.281, 4.084], [9.047, 4.635, 9.08], [0.407, 9.375, 7.325], [1.12, 10.068, 4.948], [6.812, 1.494, 1.671], [4.64, 7.718, 10.202], [3.511, 5.411, 10.352], [8.378, 2.3, 3.813], [6.051, 5.581, 9.379], [10.264, 6.918, 5.682], [5.879, 2.87, 3.812], [0.799, 10.056, 1.851], [9.897, 9.137, 9.621], [1.287, 7.949, 9.33], [9.721, 4.528, 6.435], [6.258, 2.919, 10.324], [6.072, 9.452, 6.75], [7.233, 6.957, 1.927], [3.538, 3.423, 8.606], [0.103, 1.992, 4.046], [4.013, 6.443, 7.938], [7.606, 6.667, 5.834], [5.432, 7.956, 3.918], [1.144, 4.278, 9.823], [8.523, 9.378, 1.068]], "Si": [[2.376, 10.118, 1.582], [8.569, 8.185, 9.429], [4.624, 6.27, 9.432], [5.866, 6.845, 2.851], [10.554, 5.472, 1.891], [1.689, 9.352, 6.255], [9.368, 3.713, 7.828], [5.13, 4.186, 4.443], [8.227, 1.316, 6.98], [8.387, 9.58, 4.242], [4.332, 8.086, 0.785], [7.151, 1.724, 0.02], [0.472, 9.288, 8.989], [6.124, 10.622, 5.676], [8.85, 7.533, 6.342], [8.648, 7.836, 1.565], [9.623, 1.392, 4.35], [3.75, 0.626, 6.715], [7.143, 2.67, 2.758], [0.092, 5.522, 6.183], [2.698, 4.061, 9.827], [1.962, 2.002, 1.009]]}}, "run_times": ["melt and quench on the learned potential PET-MAD-S 1.6 (with VASP's single points, to correct its pressure), 6 runs (102 atoms): 8,288 to 9,373 s each on 4 vCPUs (AMD EPYC).", "r²SCAN+rVV10 relaxation in VASP, 6 runs (102 atoms): 305 to 714 s each on 16 vCPUs (AMD EPYC, Intel Xeon).", "r²SCAN response to a field in VASP, 4 runs (102 atoms): 873 to 1,743 s each on 16 vCPUs (AMD EPYC, Intel Xeon).", "r²SCAN+rVV10 force constants in VASP, 4 runs (102 atoms): 636 to 1,038 s each on 16 vCPUs (AMD EPYC).", "r²SCAN+rVV10 elastic constants in VASP, 6 runs (102 atoms): 968 to 1,094 s each on 16 vCPUs (AMD EPYC, Intel Xeon).", "HSE06 levels in VASP, 4 runs (102 atoms): 175 to 229 s each on 16 vCPUs (AMD EPYC).", "r²SCAN optical spectrum in VASP, 4 runs (102 atoms): 714 to 1,046 s each on 16 vCPUs (AMD EPYC)."]}